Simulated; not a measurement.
{"formula": "K4(CO3)2·3H2O", "space_group": "C2/c", "property": "effective masses", "method": {"name": "r²SCAN+rVV10 without spin–orbit coupling or phonons, as the bare bands' conductivity masses, averaged over each edge's carriers at 300 K", "program": "The DFT code and BoltzTraP2 26.3.1", "known_error": "We have no test on bands as narrow as its holes', whose masses depend strongly on the functional, and whose real carriers often hop as small polarons, while in our tests the electrons' masses of 12 semiconductors were 8% off HSE06's."}, "notes": ["A carrier's mass is the harmonic mean over directions.", "The distance to the next band is the least at one k-point, among the states within 0.1 eV of the edge.", "A density-of-states mass gives the effective density of states at 300 K, and can lie under the conductivity mass where a band isn't parabolic.", "Coordinates of k are in the reciprocal axes of the conventional cell.", "The remaining notes are on the crystal's structure and ground state.", "The gap in r²SCAN+rVV10 is typically 20 to 30% too narrow, by our tests."], "structure": {"cell": {"a": 11.743, "b": 13.552, "c": 7.032, "beta": 120.51}, "sites": [["K", "4e", 0, 0.1135, 0.25], ["K", "4e", 0, 0.8159, 0.25], ["K", "8f", 0.1448, 0.3506, 0.5434], ["H", "8f", 0.0689, 0.453, 0.8481], ["H", "8f", 0.1771, 0.0275, 0.6287], ["H", "8f", 0.2128, 0.0721, 0.0478], ["C", "8f", 0.1913, 0.3249, 0.1509], ["O", "4e", 0, 0.4998, 0.25], ["O", "8f", 0.1047, 0.2693, 0.1546], ["O", "8f", 0.1478, 0.041, 0.08], ["O", "8f", 0.1748, 0.3566, 0.9643], ["O", "8f", 0.2033, 0.1506, 0.6663]], "relaxed_in": "r²SCAN+rVV10", "starting_structure": "a measured one from the Crystallography Open Database"}, "values": {"electron_mass_mₑ": 0.66, "electron_masses_by_direction_mₑ": {"at 12° from c": 0.58, "at 12° from the normal to the bc plane": 0.65, "along b": 0.8}, "electron_density_of_states_mass_mₑ": 0.65, "effective_density_of_conduction_states_at_300_K_per_cm3": 1.3e+19, "conduction_bottom_at": "Γ", "distance_to_the_next_conduction_band_eV": 1.01, "hole_mass_mₑ": 12, "hole_masses_by_direction_mₑ": {"at 15° from the normal to the ab plane": 8.4, "along b": 12, "at 15° from a": 24}, "hole_density_of_states_mass_mₑ": 7.8, "effective_density_of_valence_states_at_300_K_per_cm3": 5.5e+20, "valence_top_at": "zone-boundary point k = (0, 1, 0)", "distance_to_the_next_valence_band_eV": 0.0}, "ground_state": {"method": "r²SCAN+rVV10", "program": "dft", "energy_above_hull_meV_per_atom": 0, "magnetic_order": "none"}, "run_times": {"this_property": ["r²SCAN+rVV10 single point with band energies, 5 runs (42 atoms, 24 k-points): from 13 s (bands at 39 k-points) to 52 s (bands at 320 k-points) on 16 vCPUs (AMD EPYC), summing to 2.9 min.", "BoltzTraP2, band interpolation and Boltzmann transport (42 atoms, 5 bands, 297 irreducible k-points): 4 s on 4 vCPUs (Intel Xeon).", "Together these used 47 vCPU-minutes."]}}